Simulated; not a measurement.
{"formula": "BiWO2", "space_group": "R-3m", "property": "magnetic moments under pressure", "method": {"name": "r²SCAN+U (U = 3 eV on W), from cells of slightly less and more volume with the shape and atoms relaxed, at 0 K", "program": "dft", "known_error": "In our tests of r²SCAN on three strongly magnetic metals, the net moment's fall with pressure was within 12% of the measured one in two of them, but three times too small in YFe₂, and in 29 crystals whose d ln m/d ln V was 1 or more, another meta-GGA found no magnetic order in half, and typically differed by a factor of two in the rest."}, "notes": ["The values leave out spin–orbit coupling.", "The remaining notes are on the crystal's structure and ground state.", "The magnetic orders were compared without spin–orbit coupling, which is strong on W, and can change which is lowest.", "r²SCAN+U can choose the wrong magnetic order, or give one to a crystal that really has none."], "caution": "Some of these results are doubtful; see the notes after them.", "values": {"log_moment_slope_with_log_volume": 0.18, "hydrostatic_bulk_modulus_GPa": 141}, "structure": {"cell": {"a": 3.384, "c": 19.896}, "sites": [["Bi", "3a", 0, 0, 0], ["W", "3b", 0, 0, 0.5], ["O", "6c", 0, 0, 0.1203]], "relaxed_in": "r²SCAN+U (U = 3 eV on W)", "starting_structure": "a calculated one from the Alexandria database"}, "ground_state": {"method": "r²SCAN+U", "program": "dft", "energy_above_hull_meV_per_atom": 305, "magnetic_order": "antiferromagnetic", "kind_of_order_is_decided_in_this_method": false}, "notes_on_the_results": {"notes": ["With 2% less and more volume (steps of 0.02 in ln V), and the shape and atoms relaxed, in the same magnetic order, the pressure changes by +2.93 and −2.69 GPa, which is a bulk modulus of 141 GPa. Each 1% of volume changes a by 0.35% and c by 0.30%.", "The integral of the spin density's size, which is 0.73 μB per atom, changes by −0.36% when squeezed and by +0.35% when stretched, so d ln m/d ln V is 0.18.", "Its elastic constants didn't settle whether the structure is mechanically stable, and these results are for it with its symmetry kept.", "The remaining notes are on the crystal's structure and ground state.", "The magnetic order is undecided, since the lowest states are too close to rank with confidence.", "In its magnetic order, a distortion strains the crystal by up to 0.5% and shifts atoms by up to 0.02 Å, which is averaged out in the structure that is given.", "The crystal comes out as a metal with its U, which suits insulators: a U favours moments, and an order of charges or orbitals that would open a gap can be missed.", "Spin–orbit coupling takes the ground state's density of states at the Fermi level from 0.13 to 0.17 per eV per atom.", "A U works against bonds between atoms of Mo or W, and favours moments in their place: in our tests with r²SCAN, it removed the pairs of MoO₂'s measured structure, and took the real La₂Mo₂O₇ from 9 to 67 meV per atom above the hull. Here such atoms have moments and lie near enough to bond, so those moments, the structure and any gap may be false, and the crystal may seem more stable than it is."]}, "run_times": {"this_property": ["r²SCAN+U relaxation in a fixed cell, 9 runs (16 atoms, 378 k-points, spin-polarised): from 43 s (4 steps) to 1.8 min (5 steps) on 16 vCPUs (AMD EPYC), summing to 10 min."]}}